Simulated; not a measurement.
{"formula": "CuCoV4O12", "space_group": "P1", "property": "band gap and magnetic moments under pressure", "method": {"name": "r²SCAN+U (U = 2.3 eV on Co and 1 eV on V), from cells of slightly less and more volume with the shape and atoms relaxed, at 0 K", "program": "dft", "known_error": "In our tests of r²SCAN on nine mostly stiff crystals without moments, the gap's dE/d ln V was on average 1.0 eV from the measured one and its dE/dP 7 meV per GPa, though a soft crystal's error per GPa can be many times that, and those tests say nothing of a magnet's slopes."}, "notes": ["The remaining notes are on the crystal's structure and ground state.", "r²SCAN binds monovalent Cu in oxides too weakly against divalent Cu and the metal, by about 0.1 eV for each Cu atom in our test against measurement. So it makes Cu₂O unstable against CuO and Cu, though the real one is stable.", "r²SCAN+U can choose the wrong magnetic order, or give one to a crystal that really has none.", "With a U, an order of the d orbitals can distort a crystal far more than it really does."], "caution": "Some of these results are doubtful; see the notes after them.", "values": {"gap_slope_with_pressure_meV_per_GPa": 7.4, "gap_slope_with_log_volume_eV": -0.5, "least_direct_gap_slope_with_log_volume_eV": -0.5, "log_moment_slope_with_log_volume": 0.0, "hydrostatic_bulk_modulus_GPa": 67.5}, "structure": {"cell": {"a": 5.845, "b": 6.562, "c": 6.577, "alpha": 83.76, "beta": 76.05, "gamma": 75.6}, "sites": [["Cu", "1a", 0, 0, 0], ["Co", "1a", 0.5035, 0.8359, 0.1631], ["V", "1a", 0.0143, 0.5289, 0.8769], ["V", "1a", 0.4853, 0.3073, 0.2942], ["V", "1a", 0.5182, 0.7083, 0.6917], ["V", "1a", 0.9916, 0.1203, 0.4715], ["O", "1a", 0.023, 0.2927, 0.9972], ["O", "1a", 0.1, 0.9509, 0.2739], ["O", "1a", 0.1917, 0.2873, 0.4383], ["O", "1a", 0.3063, 0.5448, 0.7362], ["O", "1a", 0.4227, 0.8832, 0.8756], ["O", "1a", 0.4676, 0.5412, 0.1719], ["O", "1a", 0.5276, 0.833, 0.4597], ["O", "1a", 0.5855, 0.1239, 0.1181], ["O", "1a", 0.6995, 0.2656, 0.4555], ["O", "1a", 0.8141, 0.5635, 0.7085], ["O", "1a", 0.9012, 0.7262, 0.0472], ["O", "1a", 0.983, 0.9986, 0.7068]], "relaxed_in": "r²SCAN+U (U = 2.3 eV on Co and 1 eV on V)", "starting_structure": "a calculated one from the Alexandria database"}, "ground_state": {"method": "r²SCAN+U", "program": "dft", "energy_above_hull_meV_per_atom": 9, "band_gap_eV": 1.11, "magnetic_order": "antiferromagnetic", "kind_of_order_is_decided_in_this_method": false}, "notes_on_the_results": {"notes": ["With 2% less and more volume (steps of 0.02 in ln V), and the shape and atoms relaxed, in the same magnetic order, the pressure changes by +1.40 and −1.30 GPa, which is a bulk modulus of 67.5 GPa. Each 1% of volume changes a by 0.25%, b by 0.32% and c by 0.31%, and the angles too.", "The r²SCAN+U gap changes by +10 meV when squeezed and by −10 meV when stretched, so dE/d ln V is −0.50 eV and dE/dP is 7.4 meV per GPa.", "The gap stays direct, so the least direct gap has nearly the same slope.", "The integral of the spin density's size, which is 0.23 μB per atom, changes by −0.01% when squeezed and by 0.00% when stretched, so d ln m/d ln V is 0.00.", "A slope of under 1 eV in the volume is within the method's error, so even its sign is unsure.", "The remaining notes are on the crystal's structure and ground state.", "The crystal's structure is within 0.1 Å of space group C2.", "The crystal's relaxation began in space group C2 with 18 atoms in the primitive cell, and didn't keep that symmetry.", "The magnetic order is undecided, since the lowest states are too close to rank with confidence.", "The gap depends on the order: in r²SCAN+U and on the same k-points, another state, with a net moment of 4.0 μB per formula unit, has a gap that is 0.08 eV narrower.", "The crystal has moments on Cu, which has no U, and in our tests on such compounds the gap in r²SCAN+U was typically a third of HSE06's."]}, "run_times": {"this_property": ["r²SCAN+U relaxation in a fixed cell, 11 runs (36 atoms, 96 k-points, spin-polarised): from 2.5 min (2 steps) to 6.0 min (7 steps) on 16 vCPUs (AMD EPYC), summing to 50 min.", "r²SCAN+U single point with band energies, 3 runs (36 atoms, 96 k-points, spin-polarised): from 1.7 min to 2.4 min (both of those: bands at 36 k-points) on 16 vCPUs (AMD EPYC), summing to 6.1 min.", "Together these used 15 vCPU-hours."]}}